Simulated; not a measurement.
{"material": "amorphous Ge₂₁P₆Se₆₅S₈", "family": "infrared chalcogenide glasses", "design": {"base": "Se", "second": "P", "second_percent": 6, "third": "Ge", "third_percent": 21, "fourth": "S", "fourth_percent": 8}, "nominal_atomic_percent": {"Ge": 21.0, "P": 6.0, "S": 8.0, "Se": 65.0}, "method": "One cell of this glass, which learned potentials quenched from the melt and DFT then relaxed. One cell's values scatter about the glass's. The melts were cooled under a load, which was chosen to bring six trial glasses near their measured densities. So fast a quench leaves more disorder than a real glass has, and the composition may really crystallise or unmix. VASP then calculated the cells in r²SCAN+rVV10 at one k-point, without spin. A cell counts as relaxed if no force is over 0.15 eV/Å. A learned potential proposes how the ions follow a strain or a field, and directions in which it slides are pinned. That can leave one cell's modulus a fifth too high. The moduli are Voigt's averages, an upper bound. Neighbours are counted within 0.4 Å of the sum of their covalent radii but not across four-membered rings, and their means are over the atoms. The mean bond length averages each kind of bond's median. The formation energy is from the elements' crystals and molecules, whose runs had their own cutoff and k-meshes, with no correction. The electrons' responses are plain r²SCAN's. The spectrum is of independent electrons on a finer mesh, with the empty bands raised by HSE06's shift. Tauc's line is fitted where α is 100,000 to 400,000 per cm. The index is at 1550 nm, from that spectrum alone. The index leaves out the defects' absorption, below the Tauc gap or under 0.25 eV in r²SCAN. A nearly gapless cell's index can be a fifth from the others'.", "check_against_measurements": {"summary": "Against measurements on chalcogenide films and glasses, this method's mean error, and its root-mean-square error in a change, were: density 3% low and 4% (32 cases, and 1 with no value); Young's modulus 14% low and 20% (32 cases); index 7% high and 11% (18 cases); dielectric constant κ 4% high and 24% (8 cases, and 2 with no value); Tauc gap 22% low and 29% (27 cases). Over amorphous materials of all sorts, they were 1% high and 2% for 50 bond lengths, and 1% high and 13% for 53 coordination numbers. Between like materials the Tauc gap did no better than predicting no change. There were too few cases to judge dielectric constant κ. No formation energy or thermal conductivity was compared.", "properties": {"density": {"bar": "met", "least_change_taken_as_resolved": "10%"}, "Young's modulus": {"bar": "missed, with an error in a change of 20%, against a bar of 13% and 44% for predicting no change", "least_change_taken_as_resolved": "22%"}, "refractive index": {"bar": "missed, with an error in a change of 11%, against a bar of 3.5% and 22% for predicting no change", "least_change_taken_as_resolved": "13%"}, "mean bond length": {"bar": "missed, with an error in a change of 2.7% among films, against a bar of 2% and 22% for predicting no change", "least_change_taken_as_resolved": "4%"}, "mean coordination number": {"bar": "missed, with an error in a change of 13% (15% among films), against a bar of 10% and 69% for predicting no change", "least_change_taken_as_resolved": "17%"}}, "failed": {"Tauc gap, between like materials": "an error in a change of 29%, against a bar of 9% and 24% for predicting no change"}}, "atoms_in_the_cell": {"Ge": 21, "P": 6, "S": 8, "Se": 65}, "density_g_per_cm3": 3.791, "youngs_modulus_gpa": 12.384, "mean_coordination": 2.48, "mean_bond_length_angstrom": 2.346, "formation_energy_ev_per_atom": -0.119, "static_dielectric_constant": 7.38, "refractive_index": 2.37, "tauc_gap_ev": 1.733, "bulk_modulus_gpa": 9.399, "shear_modulus_gpa": 4.836, "electronic_dielectric_constant": 5.579, "hse06_gap_between_levels_at_gamma_ev": 2.075, "failures": [], "structure_from_the_learned_potential": {"cubic_cell_side_angstrom": 14.502, "positions_angstrom": {"Ge": [[9.332, 5.403, 5.322], [7.355, 10.761, 13.082], [13.527, 10.133, 2.064], [9.285, 13.904, 6.229], [4.652, 9.633, 7.029], [11.115, 5.002, 12.677], [3.015, 6.541, 7.765], [3.213, 3.143, 5.862], [9.401, 2.13, 4.007], [9.81, 2.03, 11.634], [9.696, 8.251, 11.935], [3.413, 1.359, 2.532], [3.55, 11.871, 9.56], [11.616, 13.881, 13.361], [6.465, 12.261, 5.1], [0.031, 6.952, 2.287], [3.35, 2.19, 13.345], [0.824, 3.651, 1.303], [6.424, 7.481, 12.96], [12.632, 13.101, 7.467], [0.198, 10.91, 8.874]], "P": [[0.673, 1.236, 7.402], [14.344, 12.954, 14.476], [7.821, 4.711, 2.645], [11.746, 8.055, 4.15], [8.011, 13.697, 13.186], [3.519, 7.137, 11.024]], "S": [[1.092, 6.134, 8.872], [7.806, 1.604, 10.644], [5.576, 9.532, 12.674], [4.26, 2.938, 3.855], [10.701, 3.9, 4.335], [12.963, 3.866, 13.21], [11.586, 7.15, 12.455], [12.879, 12.02, 13.215]], "Se": [[6.531, 8.494, 6.161], [5.874, 14.497, 4.399], [11.157, 7.003, 7.897], [6.497, 1.352, 12.39], [4.526, 2.473, 7.724], [9.582, 5.285, 7.682], [2.538, 8.638, 6.778], [13.24, 12.585, 9.674], [4.768, 2.961, 11.643], [9.497, 7.568, 4.316], [13.749, 12.47, 2.177], [4.86, 0.129, 7.537], [4.306, 11.627, 5.793], [10.763, 3.941, 10.586], [1.962, 12.115, 7.82], [5.149, 10.103, 9.281], [0.5, 8.943, 3.495], [4.818, 1.704, 0.643], [8.086, 1.42, 5.882], [13.752, 9.315, 14.308], [7.856, 12.236, 7.032], [5.997, 5.442, 1.489], [12.225, 6.452, 2.562], [10.19, 13.082, 4.195], [1.493, 5.207, 2.966], [1.094, 9.625, 10.64], [12.195, 11.143, 6.17], [2.129, 0.266, 12.606], [6.526, 12.525, 14.442], [3.755, 13.725, 3.436], [7.808, 2.451, 2.263], [4.8, 6.302, 9.283], [0.177, 2.611, 10.463], [11.149, 0.6, 3.475], [13.495, 9.522, 7.368], [4.712, 13.933, 9.826], [5.713, 7.805, 4.081], [9.186, 9.483, 13.94], [1.785, 5.568, 10.885], [7.107, 4.766, 4.853], [14.239, 14.136, 6.055], [9.716, 2.237, 13.994], [4.472, 6.171, 12.863], [0.687, 7.462, 0.071], [7.384, 10.95, 3.307], [1.094, 1.44, 2.132], [9.278, 4.547, 14.077], [12.961, 3.849, 0.929], [11.273, 9.878, 2.831], [8.239, 12.236, 11.45], [9.725, 13.405, 0.201], [7.372, 7.248, 0.623], [11.074, 0.065, 11.177], [5.428, 9.8, 2.838], [13.343, 0.529, 14.485], [10.847, 0.124, 7.802], [9.727, 8.844, 8.264], [3.547, 5.482, 5.742], [0.872, 2.808, 5.763], [1.925, 4.057, 13.75], [2.303, 11.422, 11.558], [1.918, 0.993, 10.394], [13.373, 1.997, 8.589], [7.909, 6.894, 11.198], [10.411, 9.803, 10.26]]}}, "structure_relaxed_by_dft": {"cubic_cell_side_angstrom": 14.597, "positions_angstrom": {"Ge": [[9.341, 5.388, 5.263], [7.615, 10.672, 13.106], [13.541, 10.194, 2.101], [9.266, 14.02, 6.339], [4.629, 9.708, 7.027], [11.379, 4.948, 12.662], [2.892, 6.668, 7.891], [3.11, 3.137, 5.928], [9.411, 2.114, 4.02], [9.875, 2.021, 11.754], [9.823, 8.117, 11.945], [3.383, 1.43, 2.619], [3.543, 12.033, 9.588], [11.705, 13.985, 13.554], [6.41, 12.371, 5.141], [14.56, 7.012, 2.281], [3.453, 2.293, 13.547], [0.875, 3.764, 1.286], [6.562, 7.419, 12.999], [12.61, 13.104, 7.578], [0.219, 11.013, 8.938]], "P": [[0.601, 1.09, 7.375], [14.418, 13.097, 0.087], [7.791, 4.64, 2.574], [11.77, 8.06, 4.149], [8.202, 13.637, 13.242], [3.571, 7.377, 11.143]], "S": [[0.987, 6.584, 9.143], [7.875, 1.533, 10.787], [5.836, 9.489, 12.567], [4.162, 3.082, 3.904], [10.701, 3.929, 4.192], [13.256, 3.839, 13.172], [11.797, 7.107, 12.354], [13.046, 12.186, 13.316]], "Se": [[6.523, 8.576, 6.14], [5.782, 0.039, 4.52], [11.208, 6.867, 7.883], [6.627, 1.199, 12.558], [4.486, 2.483, 7.76], [9.644, 5.156, 7.617], [2.511, 8.717, 6.745], [13.302, 12.624, 9.768], [5.079, 3.038, 12.014], [9.522, 7.565, 4.307], [13.626, 12.55, 2.208], [5.094, 0.198, 7.697], [4.248, 11.662, 5.75], [10.826, 3.878, 10.615], [1.94, 12.271, 7.857], [5.124, 10.246, 9.27], [0.416, 8.995, 3.529], [4.845, 1.632, 0.765], [8.137, 1.482, 5.946], [13.784, 9.424, 14.423], [7.755, 12.394, 7.121], [5.989, 5.336, 1.386], [12.236, 6.538, 2.48], [10.191, 13.162, 4.325], [1.4, 5.284, 3.043], [1.182, 9.752, 10.696], [12.23, 11.128, 6.277], [2.033, 0.572, 12.674], [6.677, 12.41, 14.412], [3.612, 13.934, 3.648], [7.771, 2.372, 2.297], [4.71, 6.426, 9.366], [0.558, 3.016, 10.011], [11.159, 0.565, 3.568], [13.58, 9.571, 7.499], [4.786, 14.038, 9.947], [5.786, 7.939, 4.021], [9.35, 9.288, 14.013], [1.732, 5.942, 11.117], [7.096, 4.801, 4.788], [14.108, 14.158, 6.065], [9.86, 2.26, 14.114], [4.503, 6.263, 12.917], [0.608, 7.546, 0.071], [7.448, 11.158, 3.334], [1.093, 1.525, 2.062], [9.653, 4.598, 14.242], [13.139, 3.993, 0.795], [11.294, 9.933, 2.902], [8.625, 12.153, 11.549], [9.815, 13.415, 0.266], [7.382, 7.191, 0.623], [11.184, 0.065, 11.365], [5.549, 9.965, 2.782], [13.384, 0.564, 0.109], [10.815, 0.02, 7.988], [9.724, 8.68, 8.275], [3.402, 5.503, 5.909], [0.808, 2.638, 5.71], [2.185, 4.277, 13.994], [2.312, 11.608, 11.602], [2.153, 1.362, 10.462], [13.515, 1.94, 8.678], [8.063, 6.682, 11.288], [10.437, 9.691, 10.232]]}}, "run_times": ["melt and quench on a learned NEP in LAMMPS, and an anneal on PET-MAD-S 1.6, 6 runs (100 atoms): 684 to 1,168 s each on 4 vCPUs (AMD EPYC, Intel Xeon).", "r²SCAN+rVV10 relaxation in VASP, 6 runs (100 atoms): 493 to 1,595 s each on 16 vCPUs (AMD EPYC).", "r²SCAN response to a field in VASP, 4 runs (100 atoms): 2,105 to 3,087 s each on 16 vCPUs (AMD EPYC).", "r²SCAN+rVV10 force constants in VASP, 4 runs (100 atoms): 532 to 902 s each on 16 vCPUs (AMD EPYC, Intel Xeon).", "r²SCAN+rVV10 elastic constants in VASP, 6 runs (100 atoms): 1,156 to 1,594 s each on 16 vCPUs (AMD EPYC, Intel Xeon).", "HSE06 levels in VASP, 4 runs (100 atoms): 167 to 340 s each on 16 vCPUs (AMD EPYC, Intel Xeon).", "r²SCAN optical spectrum in VASP, 4 runs (100 atoms): 565 to 1,070 s each on 16 vCPUs (AMD EPYC, Intel Xeon)."]}